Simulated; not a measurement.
{"formula": "KFe2S3", "space_group": "Cmcm", "property": "dielectric response", "method": {"name": "r²SCAN finite displacements for the vibrations and the Born charges, by forces and Berry phases, and HSE06 perturbation theory for the electronic permittivity, at 0 K, in its magnetic order and averaged over that order's domains", "program": "dft", "known_error": "In our tests of this method on magnetic insulators in which HSE06 gave a value, most of them with a U, the electronic permittivity was typically 5% from the measured one (12 crystals, whose mean errors reached 10%), and the static one typically 7% (15, many measured at room temperature, whose mean errors reached 21%)."}, "notes": ["Perturbation theory here doesn't take r²SCAN with spin, so the electronic permittivity is HSE06's, on the same structure.", "The indices and the reflectance, at normal incidence, hold well below the gap and above the vibrations, and the polarisability is by Clausius and Mossotti's relation. A single permittivity is a mean over directions, and the single index and the reflectance follow from the mean electronic permittivity. The principal indices are listed lowest first, and the birefringence is their spread.", "Tensors have x along a and y in the plane of a and b, and a Born tensor is that of the atom at its site's listed position, with a row for each direction of the field. An element's sites are numbered in the structure's order.", "The listed frequencies are harmonic, at Γ and transverse, with each degenerate set given once. Stability away from Γ wasn't calculated.", "The remaining notes are on the crystal's structure and ground state.", "r²SCAN can choose the wrong magnetic order, or give one to a crystal that really has none."], "caution": "Some of these results are doubtful; see the notes after them.", "values": {"static_permittivity": 9.9, "electronic_permittivity": 5.38, "ionic_permittivity": 4.52, "refractive_index": 2.32, "principal_refractive_indices": [1.959, 2.362, 2.592], "birefringence": 0.633, "reflectance_below_the_gap": 0.158, "electronic_polarisability_Å3_per_formula_unit": 19.6, "static_permittivity_tensor": [[9.51, 0, 0], [0, 8.95, 0], [0, 0, 11.2]], "electronic_permittivity_tensor": [[5.58, 0, 0], [0, 3.84, 0], [0, 0, 6.72]], "born_charges_e": [{"site": "K", "mean": 1.4, "tensor": [[1.52, 0, 0], [0, 1.39, 0], [0, 0, 1.3]]}, {"site": "Fe", "mean": 1.18, "tensor": [[0.72, 0, 0], [0, 0.67, -0.46], [0, -0.89, 2.15]]}, {"site": "S1", "mean": -0.82, "tensor": [[-0.19, 0, 0], [0, -0.54, 0], [0, 0, -1.72]]}, {"site": "S2", "mean": -1.48, "tensor": [[-1.39, -1.05, 0], [-0.6, -1.1, 0], [0, 0, -1.94]]}], "infrared_active_frequencies_cm-1": [68, 75, 85, 98, 110, 135, 219, 295, 306, 326, 349, 368, 406], "permittivity_that_each_adds": [1.61, 0.92, 1.14, 0.0, 0.0, 0.0, 0.0, 0.0, 0.01, 0.57, 0.01, 0.17, 0.07], "other_optical_frequencies_cm-1": [31, 73, 75, 80, 95, 125, 134, 151, 151, 155, 204, 218, 293, 305, 311, 324, 327, 331, 393, 410], "highest_polar_longitudinal_frequency_cm-1": 418}, "structure": {"cell": {"a": 9.016, "b": 11.21, "c": 5.464}, "sites": [["K", "4c", 0, 0.1709, 0.25], ["Fe", "8e", 0.352, 0, 0], ["S", "4c", 0, 0.6157, 0.25], ["S", "8g", 0.2199, 0.8877, 0.25]], "relaxed_in": "r²SCAN", "starting_structure": "a measured one from the Crystallography Open Database"}, "ground_state": {"method": "r²SCAN", "program": "dft", "energy_above_hull_meV_per_atom": 0, "magnetic_order": "antiferromagnetic"}, "notes_on_the_results": {"notes": ["Of the 4.52 that the ions add to the mean permittivity, 1.61 comes from the vibration at 68 cm⁻¹ (kinetic energy 83% K and 11% S), 1.14 from that at 85 cm⁻¹ (84% K) and 0.92 from that at 75 cm⁻¹ (81% K and 12% Fe). The polar vibrations' mean frequency, weighted by what each adds and taken over inverse squares, is 82 cm⁻¹.", "The lowest optical vibration's kinetic energy is 71% S and 26% Fe, and the highest one's 57% S and 43% Fe.", "Where the gap without exact exchange is narrow or closed, as it is here, HSE06's electronic permittivity can be far off.", "Whether it has a gap depends on its magnetic state, since it is a metal in at least one other that was tried.", "The structure's symmetry forbids piezoelectricity.", "For comparison, the crystal was relaxed again and calculated wholly in PBEsol, with a U of 3.5 eV on Fe. Its volume there is 1.7% smaller. Its gap on the k-mesh is then 1.14 eV. That gives a mean electronic permittivity of 7.00 and a static one of 12.8, with the lowest vibration at 28 cm⁻¹. That relaxation, and any run in PBEsol with phonons or Berry phases, count in this record's times, but not in its values.", "The remaining notes are on the crystal's structure and ground state.", "Without a U, the gap in r²SCAN of a compound with moments on an open d shell can be several times too narrow."]}, "run_times": {"this_property": ["r²SCAN finite-difference Γ-point phonons with their ground state (24 atoms, 48 k-points, spin-polarised): 8.6 min on 16 vCPUs (AMD EPYC).", "r²SCAN single point with Berry-phase polarisation, 23 runs (24 atoms, 126 k-points, spin-polarised): 18 s to 2.4 min each on 16 vCPUs, summing to 36 min.", "HSE06 single point (24 atoms, 18 k-points, spin-polarised): 62 s on 16 vCPUs (AMD EPYC).", "HSE06 DFPT permittivity and Born charges with their ground state (24 atoms, 18 k-points, further k-points of its own for the field's response, spin-polarised): 13 min on 32 vCPUs (Intel Xeon).", "PBEsol+U single point (24 atoms, 24 k-points, spin-polarised): 31 s on 4 vCPUs (AMD EPYC).", "PBEsol+U single point (24 atoms, 80 k-points, spin-polarised): 14 s on 16 vCPUs (AMD EPYC).", "PBEsol+U relaxation (24 atoms, 24 k-points, spin-polarised, 6 steps): 15 s on 16 vCPUs (AMD EPYC).", "PBEsol+U single point with band energies, 3 runs (24 atoms, 80 k-points, spin-polarised): from 16 s (bands at 8 k-points) to 42 s (bands at 56 k-points) on 16 vCPUs (AMD EPYC), summing to 78 s.", "PBEsol+U DFPT Γ-point phonons, permittivity and Born charges with their ground state (24 atoms, 48 k-points, further k-points of its own for the field's response, spin-polarised): 4.9 min on 16 vCPUs (AMD EPYC).", "Together these used 21 vCPU-hours."]}}